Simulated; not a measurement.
{"formula": "Li2PbPuBr8", "space_group": "P-1", "property": "electric field gradients and quadrupole couplings", "method": {"name": "r²SCAN+U (U = 1 eV on Pu)", "program": "dft", "known_error": "In our tests on 74 crystals, none a known magnet or with a U, 83 quadrupole couplings lay typically 10% from the measured ones, but small ones can be far off, and in four salts with nearly degenerate d orbitals Fe's Mössbauer splittings were mostly 1.6 to 3 times too large."}, "notes": ["The gradients are for atoms at rest. Vzz is the tensor's principal value of largest size. A coupling is the size of eQVzz/h, for the isotope's tabulated quadrupole moment Q (Stone, IAEA, INDC(NDS)-0833, 2021). A site's number counts its element's sites in the structure's order.", "Spin–orbit coupling is left out, which can move the gradients at and beside Pb and Pu. In our tests it moved some heavy elements' by next to nothing, and Bi's in Bi₂Se₃ by over half.", "We haven't compared a gradient at Pb with measurement, so the known error doesn't cover it.", "The gradients are those of the magnetic state, whose order, uneven filling of the orbitals or slight distortion can give a site a gradient or an asymmetry that the structure's symmetry forbids. Where it makes a site's atoms differ, the largest is given. An NQR line leaves out the hyperfine field of that order, which would split it.", "The remaining notes are on the crystal's structure and ground state.", "r²SCAN+U can choose the wrong magnetic order, or give one to a crystal that really has none."], "caution": "Some of these results are doubtful; see the notes after them.", "structure": {"cell": {"a": 6.839, "b": 7.105, "c": 8.719, "alpha": 72.56, "beta": 89.75, "gamma": 78.54}, "sites": [["Li", "2i", 0.4571, 0.3589, 0.1758], ["Pb", "1a", 0, 0, 0], ["Pu", "1b", 0, 0, 0.5], ["Br", "2i", 0.1015, 0.2582, 0.2076], ["Br", "2i", 0.1203, 0.2322, 0.6704], ["Br", "2i", 0.37, 0.7525, 0.5448], ["Br", "2i", 0.408, 0.736, 0.0633]], "relaxed_in": "r²SCAN+U (U = 1 eV on Pu)", "starting_structure": "a calculated one from the Alexandria database"}, "values": {"sites": {"Li": {"Vzz_1e21_V_per_m2": 0.074, "asymmetry": 0.41, "isotope": "7Li", "quadrupole_coupling_size_MHz": 0.071, "highest_NQR_line_MHz": 0.037}, "Pb": {"Vzz_1e21_V_per_m2": -17.5, "asymmetry": 0.81}, "Pu": {"Vzz_1e21_V_per_m2": null}, "Br1": {"Vzz_1e21_V_per_m2": -13.3, "asymmetry": 0.34, "Vzz_axis": "at 58° to its shortest bond (to Li)", "isotope": "79Br", "quadrupole_coupling_size_MHz": 99.0, "highest_NQR_line_MHz": 50.5}, "Br2": {"Vzz_1e21_V_per_m2": -14.5, "asymmetry": 0.72, "Vzz_axis": "at 87° to its shortest bond (to Pu)", "isotope": "79Br", "quadrupole_coupling_size_MHz": 108, "highest_NQR_line_MHz": 58.5}, "Br3": {"Vzz_1e21_V_per_m2": 13.7, "asymmetry": 0.35, "Vzz_axis": "towards a neighbouring Pu", "isotope": "79Br", "quadrupole_coupling_size_MHz": 102, "highest_NQR_line_MHz": 52.1}, "Br4": {"Vzz_1e21_V_per_m2": 12.0, "asymmetry": 0.23, "Vzz_axis": "at 59° to its shortest bond (to Li)", "isotope": "79Br", "quadrupole_coupling_size_MHz": 89.2, "highest_NQR_line_MHz": 45.0}}}, "ground_state": {"method": "r²SCAN+U", "program": "dft", "energy_above_hull_meV_per_atom": 33, "magnetic_order": "ferromagnetic", "kind_of_order_is_decided_in_this_method": false}, "notes_on_the_results": {"notes": ["In 10²¹ V/m², Vzz comes out as −20.9 (asymmetry 0.63) at Pu. That isn't given as a value, since the f shell may be partly filled, and this calculation can't be relied on for which of its orbitals are filled.", "By Löwdin's projections, Br1's p orbital along the axis of Vzz holds 1.87 electrons, and the two across it 1.74 each on average; Br2's p orbital along the axis of Vzz holds 1.84 electrons, and the two across it 1.71 each on average; Br3's p orbital along the axis of Vzz holds 1.69 electrons, and the two across it 1.83 each on average. These counts move charge from anions to cations, so they compare only between sites with like neighbours, and to about 0.03 electron. In our tests an imbalance of under 0.2 electron followed the gradient poorly.", "Where the asymmetry is near 1, Vzz's sign and axis say little.", "The remaining notes are on the crystal's structure and ground state.", "The ground state's moments on plutonium are the spins alone, without the orbital moments that spin–orbit coupling brings. The real moments on plutonium, and their order, may be quite different, or they may vanish.", "The magnetic order is undecided, since the lowest states are too close to rank with confidence.", "The electrons with a U may settle in several states, and this is the lowest that a search found in this cell."]}, "run_times": {"this_property": ["r²SCAN+U single point with electric field gradients (12 atoms, 120 k-points, spin-polarised): 39 s on 16 vCPUs (Intel Xeon).", "r²SCAN+U single point (12 atoms, 120 k-points, spin-polarised): 67 s on 16 vCPUs (Intel Xeon).", "Together these used 28 vCPU-minutes."]}}